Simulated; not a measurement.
{"formula": "MgSi2B12", "space_group": "Pnma", "property": "lattice thermal conductivity", "of": {"temperature_K": 600}, "method": {"name": "the phonons' Boltzmann equation with three-phonon, four-phonon and isotope scattering, and wave-like tunnelling between branches, on forces from r²SCAN", "program": "The DFT code, phono3py 4.13 and FourPhonon 1.3, with our own scripts for the force constants", "known_error": "In our test of r²SCAN near 300 K on 44 crystals that are bonded in three dimensions, it lay typically 13% above single crystals' measured values and 50% above polycrystals', and one in ten was off by a factor of 2."}, "notes": ["The conductivity is a mean over directions, for the perfect lattice as it is at 0 K, whether or not that survives to this temperature.", "The force constants were fitted to the forces in 36 randomly displaced supercells, with Born charges found by perturbation theory with r²SCAN.", "The strongest bonds set the cubic forces' share, which says little of a loosely held atom.", "The carriers' medians are weighted by the heat that each mode carries, and that of the free path needn't be the product of the other two. These medians follow whichever modes still carry the heat, so more scattering can raise them.", "Branches are counted from the lowest at each wavevector.", "The phonons' mesh has 75 wavevectors, and a listed mode's share of the heat is that of all its equivalent wavevectors together. The modes nearest Γ also stand for the longer waves that the mesh misses, so their shares, and those of the lowest frequencies, depend on the mesh.", "Tunnelling between branches is in the conductivity, and is left out of the shares of the heat and of the medians.", "Wavevectors q are in the reciprocal axes of the conventional cell.", "The remaining notes are on the crystal's structure and ground state.", "The gap in r²SCAN is typically 20 to 30% too narrow, by our tests."], "caution": "Some of these results are doubtful; see the notes after them.", "structure": {"cell": {"a": 11.003, "b": 6.113, "c": 8.377}, "sites": [["Mg", "4c", 0.0709, 0.25, 0.1589], ["Si", "4c", 0.0817, 0.25, 0.8679], ["Si", "4c", 0.4155, 0.25, 0.1012], ["B", "4c", 0.1007, 0.25, 0.4454], ["B", "4c", 0.1534, 0.25, 0.6487], ["B", "4c", 0.3526, 0.25, 0.3454], ["B", "4c", 0.403, 0.25, 0.5569], ["B", "8d", 0.1693, 0.5148, 0.9668], ["B", "8d", 0.1728, 0.017, 0.5301], ["B", "8d", 0.2082, 0.5919, 0.1662], ["B", "8d", 0.213, 0.091, 0.3335]], "relaxed_in": "r²SCAN", "starting_structure": "a measured one from the Crystallography Open Database"}, "values": {"conductivity_W_per_m_K": 9.8, "conductivity_by_axis_W_per_m_K": null, "isotopically_pure_conductivity_W_per_m_K": 10, "conductivity_in_100_nm_grains_W_per_m_K": 6.3, "frequency_below_which_heat_is_carried_in_100_nm_grains_cm-1": {"50%": 180, "90%": 421}, "percent_of_heat_by_the_lowest_three_branches_in_100_nm_grains": 30, "lattice_thermal_diffusivity_mm2_per_s": 2.7, "isochoric_heat_capacity_MJ_per_m3_K": 3.62, "heat_carriers": {"median_free_path_nm": 60, "median_speed_km_per_s": 7.0, "median_lifetime_ps": 7.6, "percent_of_heat_capacity_that_carries_half_the_heat": 0.27}, "frequency_below_which_heat_is_carried_cm-1": {"50%": 126, "90%": 358}, "percent_of_heat_by_frequency_cm-1": {"0 to 100": 24, "100 to 150": 34, "150 to 200": 18, "200 to 250": 7, "250 to 300": 2, "300 to 350": 3, "350 to 400": 3, "400 to 450": 3, "over 450": 5}, "percent_of_heat_by_branch": {"1": 14, "2": 22, "3": 9, "4": 5, "5": 5, "6": 3, "7 to 180": 41}, "modes_that_carry_the_most_heat": [{"branch": 3, "at": "q = (0, 0, 1/5)", "equivalent_wavevectors": 2, "frequency_cm-1": 106, "speed_km_per_s": 13, "lifetime_ps": 18, "percent_of_heat": 8.7}, {"branch": 7, "at": "q = (1/3, 0, 1/5)", "equivalent_wavevectors": 4, "frequency_cm-1": 150, "speed_km_per_s": 10, "lifetime_ps": 8.1, "percent_of_heat": 5.6}, {"branch": 2, "at": "q = (1/3, 0, 1/5)", "equivalent_wavevectors": 4, "frequency_cm-1": 106, "speed_km_per_s": 7.8, "lifetime_ps": 12, "percent_of_heat": 5.0}, {"branch": 4, "at": "q = (1/3, 0, 0)", "equivalent_wavevectors": 2, "frequency_cm-1": 123, "speed_km_per_s": 9.8, "lifetime_ps": 11, "percent_of_heat": 4.8}, {"branch": 1, "at": "q = (0, 1/5, 0)", "equivalent_wavevectors": 2, "frequency_cm-1": 77, "speed_km_per_s": 7.0, "lifetime_ps": 21, "percent_of_heat": 4.7}, {"branch": 9, "at": "q = (1/3, 1/5, 1/5)", "equivalent_wavevectors": 8, "frequency_cm-1": 199, "speed_km_per_s": 9.5, "lifetime_ps": 3.9, "percent_of_heat": 4.4}, {"branch": 1, "at": "q = (0, 0, 1/5)", "equivalent_wavevectors": 2, "frequency_cm-1": 58, "speed_km_per_s": 7.3, "lifetime_ps": 26, "percent_of_heat": 4.1}, {"branch": 2, "at": "q = (1/3, 0, 0)", "equivalent_wavevectors": 2, "frequency_cm-1": 71, "speed_km_per_s": 6.7, "lifetime_ps": 20, "percent_of_heat": 4.0}], "heat_capacity_weighted_anharmonic_linewidth_percent_of_frequency": 1.5, "cubic_forces_at_classical_thermal_displacements_percent_of_harmonic": 17, "four_phonon_percent_of_heat_carrying_phonons_scattering": 7, "tunnelling_percent_of_conductivity": 8}, "ground_state": {"method": "r²SCAN", "program": "dft", "energy_above_hull_meV_per_atom": 0, "magnetic_order": "none"}, "notes_on_the_results": {"notes": ["The values by direction aren't settled, since the mesh of phonons is too coarse for them.", "The conductivity would be 7% higher without four-phonon scattering, and unchanged in the relaxation-time approximation.", "Our own correction for the longest sound waves, which phono3py's mesh samples poorly, gives 19% of the conductivity.", "The grains' walls are taken to scatter every phonon. The conductivity in grains includes 0.78 W/(m K) of tunnelling, which was calculated again with the walls' scattering added to the modes' widths.", "Tunnelling isn't calculated again for the mean values without four-phonon scattering and with one isotope of each element, but is held at 0.78 W/(m K).", "By the fitted force constants, the lowest optical mode at Γ is 117 cm⁻¹, moving the atoms mostly along b, with 77% of its kinetic energy on Mg and 19% on B; and the lowest mode of the waves that double the cell, at q = (1/2, 0, 0), is 92 cm⁻¹, moving the atoms mostly along b, with 49% of its kinetic energy on B, 34% on Mg and 18% on Si. A mode can be low because its atoms are heavy, so these shares needn't show which atom is held most loosely.", "A separate calculation of its harmonic spectrum, by frozen waves, found no imaginary mode at its own wavevectors."]}, "run_times": {"this_property": ["Drawing of randomly displaced supercells: 6 s on 4 vCPUs (Intel Xeon).", "r²SCAN single point, 40 runs: from 17 s (180 atoms, 6 k-points) to 92 s (300 atoms, 9 k-points) on 16 vCPUs (AMD EPYC), summing to 21 min.", "r²SCAN DFPT permittivity and Born charges with their ground state (60 atoms, 36 k-points, further k-points of its own for the field's response): 50 s on 16 vCPUs (AMD EPYC).", "phono3py and FourPhonon, phonon Boltzmann transport with three-phonon scattering and randomly sampled four-phonon processes, after a fit of force constants to given forces (60 atoms, 75 three-phonon q-points): 14 min on 16 vCPUs (Intel Xeon).", "Together these used 9.4 vCPU-hours."]}}